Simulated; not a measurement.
{"formula": "Cs4CdNi3F12", "space_group": "R-3m", "property": "magnetic ordering temperature, exchange couplings and magnons", "method": {"name": "r²SCAN+U (U = 2.4 eV on Ni) fit to collinear orders' energies, with a classical Monte Carlo", "program": "The DFT code and UppASD 6.0.2", "known_error": "On oxides and fluorides with a U it was mostly too low, and came within a quarter of the measured ordering temperature for 7 of 9 in our first test but only 1 of 11 in a second, where it gave 0.1 to 2 times the measured one, and it was far too high for a ferromagnetic iodide."}, "notes": ["The couplings are from the energies of collinear orders, with the relaxed crystal held. 12 runs were made, in cells of up to 40 atoms. The k-meshes have 16 to 32 points.", "The Curie–Weiss temperature is much rougher than an ordering temperature, and can have the wrong sign where couplings compete.", "A coupling's neighbours are the number of such pairs that an atom of its first site has, on average.", "With the same couplings, quantum spins S would have mean-field and Curie–Weiss temperatures (S + 1)/S times as large as these classical ones.", "With a U the couplings and magnons may still be too strong. Classical spins order too low, which can hide that in the temperature.", "An element's sites are numbered as they come in the structure.", "The remaining notes are on the crystal's structure and ground state.", "In our tests on five chlorides and bromides, the gap in r²SCAN with a U was up to 1.5 eV too narrow. We have tested no fluoride, whose gap may be several eV too narrow.", "r²SCAN+U can choose the wrong magnetic order, or give one to a crystal that really has none."], "caution": "Some of these results are doubtful; see the notes after them.", "structure": {"cell": {"a": 6.208, "c": 30}, "sites": [["Cs", "6c", 0, 0, 0.1298], ["Cs", "6c", 0, 0, 0.2859], ["Cd", "3a", 0, 0, 0], ["Ni", "3b", 0, 0, 0.5], ["Ni", "6c", 0, 0, 0.4102], ["F", "18h", 0.1414, 0.8586, 0.4562], ["F", "18h", 0.1591, 0.8409, 0.6251]], "relaxed_in": "r²SCAN+U (U = 2.4 eV on Ni)", "starting_structure": "a measured one from the Crystallography Open Database"}, "values": {"neel_temperature_K": null, "mean_field_temperature_K": 17, "curie_weiss_temperature_K": 8.9, "model_keeps_the_order": true, "magnon_bandwidth_meV": 8.7, "fastest_magnon_speed_km_per_s": 0.74, "mean_spins_with_what_they_induce_μB": {"Ni1": 2.0, "Ni2": 2.0}, "chief_couplings": [{"pair": "Ni1–Ni2", "distance_Å": 2.69, "neighbours": 2, "spins": "parallel", "J_meV": 2.74}, {"pair": "Ni2–Ni2", "distance_Å": 5.39, "neighbours": 1, "spins": "parallel", "J_meV": 0.07}, {"pair": "Ni2–Ni2", "distance_Å": 5.84, "neighbours": 3, "spins": "67% opposed", "J_meV": -0.36}, {"pair": "Ni2–Ni2", "distance_Å": 6.21, "neighbours": 6, "spins": "67% opposed", "J_meV": -0.16}]}, "ground_state": {"method": "r²SCAN+U", "program": "dft", "energy_above_hull_meV_per_atom": 0, "magnetic_order": "antiferromagnetic"}, "notes_on_the_results": {"notes": ["They are fitted to E = −Σ J e·e over pairs of unit vectors, so a positive J favours parallel spins. There are 6 couplings, out to 6.8 Å, which take in those of longer bonds. Of the couplings, 2 are too small to tell from none, and taken as none. The fit misses the energies by 0.01 meV per spin, where those energies span 4.6 meV per spin.", "All of one atom's couplings add up to: Ni1 +5.48, Ni2 +3.49 meV. In such a sum each counts as positive where it favours this order. In the model, parallel spins lie 0.92 meV per spin above this order, with the structure held.", "This order isn't quite stable in the model, but cooling it in UppASD finds nothing that is lower by a thousandth of its energy.", "In a classical Monte Carlo (UppASD) it orders at 1.7 K, against 17 K in mean field. Many other orders have almost the same energy, and the order in which the simulated sample began may only be frozen in, so the Monte Carlo's figure is an upper bound.", "The magnons are from linear spin-wave theory without anisotropy. The long waves' speed in the slowest direction couldn't be settled."]}, "run_times": {"this_property": ["r²SCAN+U single point, 6 runs (40 atoms, 18 k-points, spin-polarised): 17 to 27 s each on 16 vCPUs (AMD EPYC), summing to 2.1 min.", "r²SCAN+U single point, 6 runs (spin-polarised): from 16 s (20 atoms, 32 k-points) to 33 s (40 atoms, 16 k-points) on 4 vCPUs (AMD EPYC), summing to 2.7 min.", "UppASD, classical Heisenberg Monte Carlo temperature scan with the model's ground state and spin waves (6 spins and 24 couplings per cell, supercells of some thousands of spins): 42 s on 16 vCPUs (Intel Xeon).", "Together these used 56 vCPU-minutes."]}}